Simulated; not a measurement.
{"formula": "LaAuZn3", "space_group": "I4mm", "property": "orbital make-up of the electronic states", "method": {"name": "r²SCAN, with Löwdin's projections of the states", "program": "our DFT code", "known_error": "In our tests on 61 crystals, our DFT code and VASP agreed within 0.05 eV on a centre and 1 point on a share nine times in ten, but another choice of orbitals often changes a share by 10 to 60% of itself, and typically moves a centre by 0.1 eV, or by 0.3 for an early metal's d and 0.7 for a metal's p."}, "notes": ["Our DFT code projects the states on free atoms' orbitals, made orthogonal by Löwdin's method, and our own script averages over energy, so counts and shares are approximate.", "A shell's centre is the mean energy of the middle 80% of its filled states, over all its element's atoms, and its marks are the means around their 10% and 90% points. Its count includes its share of the bonds, so a formally empty shell has one too.", "In our tests against measurement (in arXiv:1505.05245 and arXiv:2007.11150), r²SCAN put the d states of Zn and Cd 1.6 to 3.2 eV too high.", "Energies are from the Fermi level, and states are counted down to −12 eV, or −17 for La 5d and Zn 3d. A shell may have gaps between its marks, so its centre is a mean and needn't be a level. Weight in a distant band can pull a mark far out, and the centre too.", "Densities of states are of both spins, and are converged to about 5%, except beside narrow peaks and in dips. Those at the Fermi level are averaged over about 0.1 eV, so beside a steep edge they take in its tail.", "The d shell of La is wide enough to take in part of the neighbours' states, so its weight in the filled states and at the Fermi level can be too high.", "The f shell of La is empty in the free atom, so its count is mixed in from other states, and its weight in the filled states and at the Fermi level depends much on the projection.", "These states are calculated without spin–orbit coupling, which would split Au 5d."], "caution": "Some of these results are doubtful; see the notes after them.", "structure": {"cell": {"a": 4.308, "c": 10.811}, "sites": [["La", "2a", 0, 0, 0], ["Au", "2a", 0, 0, 0.3838], ["Zn", "2a", 0, 0, 0.6217], ["Zn", "4b", 0, 0.5, 0.2442]], "relaxed_in": "r²SCAN", "starting_structure": "a calculated one from the Alexandria database"}, "values": {"filled_shells": {"La 5d": {"electrons_per_atom": 2.5, "centre_eV": -2.23, "lower_mark_eV": -6.3, "upper_mark_eV": -0.2}, "La 4f": {"electrons_per_atom": 0.2, "centre_eV": -1.58, "lower_mark_eV": -5.5, "upper_mark_eV": -0.1}, "Au 5d": {"electrons_per_atom": 9.7, "centre_eV": -4.95, "lower_mark_eV": -6.4, "upper_mark_eV": -4.1}, "Zn 3d": {"electrons_per_atom": 10.0, "centre_eV": -7.37, "lower_mark_eV": -7.8, "upper_mark_eV": -6.7}}, "states_at_the_fermi_level_per_eV_per_atom": 0.71, "mean_states_per_eV_per_atom_in_ranges_from_the_fermi_level": {"−1.5 to 0 eV": 0.47, "−0.3 to 0 eV": 0.71, "0 to 0.3 eV": 0.63, "0 to 1.5 eV": 0.46}, "shares_at_the_fermi_level_percent": {"La 5d": 42, "La 4f": 4, "Au 5d": 3, "Zn 3d": 1, "the rest": 50}, "states_at_the_fermi_level_per_eV_per_atom_of_its_element": {"La 5d": 1.5, "La 4f": 0.15, "Au 5d": 0.095, "Zn 3d": 0.01}}, "ground_state": {"method": "r²SCAN", "program": "our DFT code", "energy_above_hull_meV_per_atom": 19, "magnetic_order": "none"}, "notes_on_the_results": {"notes": ["Within 1.5 eV of the Fermi level the density of states, per eV and atom and averaged over about 0.1 eV, is highest (0.73) at −0.15 eV. It stays above half of that from −1.13 to +0.97 eV. Within 1.5 eV of the Fermi level it is lowest (0.28) at +1.40 eV.", "The rest of the states lies in shells that aren't named, such as most elements' outer s, or in no orbital, as between the atoms. At the Fermi level it is so large that the named shells are a poor description. Most metals' empty p shells aren't projected on, so their neighbours' counts and shares take in part of that weight."]}, "run_times": {"this_property": ["Our DFT code, r²SCAN single point with density of states (5 atoms, 9×9×9 k-mesh, 16×16×16 k-mesh for the density of states): 54 s on 4 vCPUs (AMD EPYC)."]}}